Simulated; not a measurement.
{"formula": "Bi2Se2S", "space_group": "R3m", "property": "electric field gradients and quadrupole couplings", "method": {"name": "r²SCAN+rVV10", "program": "dft", "known_error": "In our tests on 74 crystals, 83 quadrupole couplings of various elements lay typically 10% from the measured ones, and within 25% four times in five, though small ones can be far off."}, "notes": ["The gradients are for atoms at rest. Vzz is the tensor's principal value of largest size. A coupling is the size of eQVzz/h, for the isotope's tabulated quadrupole moment Q (Stone, IAEA, INDC(NDS)-0833, 2021, and for Bi arXiv:2503.19488). A site's number counts its element's sites in the structure's order. The gradients are calculated with harder PAW data than usual, which can change the gradients at elements other than Bi by about a tenth.", "Spin–orbit coupling is left out, which can move the gradients at and beside Bi. In our tests it moved some heavy elements' by next to nothing, and Bi's in Bi₂Se₃ by over half.", "The remaining notes are on the crystal's structure and ground state.", "The ground state's two gaps alone don't show whether spin–orbit coupling has inverted the bands.", "Without spin–orbit coupling, the gap in r²SCAN+rVV10 of a compound of Pb, Bi or Po can be far wider than the real one, as it is in PbTe and Bi₂Te₃.", "With spin–orbit coupling a gap in r²SCAN+rVV10 is usually too narrow, unless the bands are inverted, so it needn't be nearer the real one than the gap without."], "values": {"sites": {"Bi1": {"Vzz_1e21_V_per_m2": 1.49, "asymmetry": 0.0, "Vzz_axis": "along c", "isotope": "209Bi", "quadrupole_coupling_size_MHz": 15.2, "highest_NQR_line_MHz": 2.53}, "Bi2": {"Vzz_1e21_V_per_m2": 3.38, "asymmetry": 0.0, "Vzz_axis": "along c", "isotope": "209Bi", "quadrupole_coupling_size_MHz": 34.5, "highest_NQR_line_MHz": 5.74}, "Se1": {"Vzz_1e21_V_per_m2": -2.6, "asymmetry": 0.0}, "Se2": {"Vzz_1e21_V_per_m2": 8.47, "asymmetry": 0.0}, "S": {"Vzz_1e21_V_per_m2": -4.04, "asymmetry": 0.0, "isotope": "33S", "quadrupole_coupling_size_MHz": 6.79, "highest_NQR_line_MHz": 3.39}}}, "structure": {"cell": {"a": 4.104, "c": 28.899}, "sites": [["Bi", "3a", 0, 0, 0], ["Bi", "3a", 0, 0, 0.1981], ["Se", "3a", 0, 0, 0.3876], ["Se", "3a", 0, 0, 0.5985], ["S", "3a", 0, 0, 0.8168]], "relaxed_in": "r²SCAN+rVV10", "starting_structure": "a calculated one from the Open Quantum Materials Database"}, "ground_state": {"method": "r²SCAN+rVV10", "program": "dft", "energy_above_hull_meV_per_atom": 23, "magnetic_order": "none"}, "notes_on_the_results": {"notes": ["By Löwdin's projections, Bi1's p orbital along the axis of Vzz holds 0.78 electrons, and the two across it 0.79 each on average; Bi2's p orbital along the axis of Vzz holds 0.74 electrons, and the two across it 0.75 each on average. These counts move charge from anions to cations, so they compare only between sites with like neighbours, and to about 0.03 electron. In our tests an imbalance of under 0.2 electron followed the gradient poorly.", "The remaining notes are on the crystal's structure and ground state.", "The crystal lies 23 meV per atom above another structure of this formula, one built by analogy with a form of Bi₂Te₂S, in space group R-3m."]}, "run_times": {"this_property": ["r²SCAN+rVV10 single point with electric field gradients (5 atoms, 338 k-points, 800 eV cutoff): 47 s on 4 vCPUs (AMD EPYC).", "r²SCAN+rVV10 single point (5 atoms, 338 k-points): 45 s on 4 vCPUs (Intel Xeon).", "Together these used 6.1 vCPU-minutes."]}}